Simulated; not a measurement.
{"formula": "Ti5TaC6", "space_group": "C2/m", "property": "orbital make-up of the electronic states", "method": {"name": "r²SCAN, with Löwdin's projections of the states", "program": "our DFT code", "known_error": "In our tests on 61 crystals, our DFT code and VASP agreed within 0.05 eV on a centre and 1 point on a share nine times in ten, but another choice of orbitals often changes a share by 10 to 60% of itself, and typically moves a centre by 0.1 eV, or by 0.3 for an early metal's d and 0.7 for a metal's p."}, "notes": ["Our DFT code projects the states on free atoms' orbitals, made orthogonal by Löwdin's method, and our own script averages over energy, so counts and shares are approximate.", "A shell's centre is the mean energy of the middle 80% of its filled states, over all its element's atoms, and its marks are the means around their 10% and 90% points. Its count includes its share of the bonds, so a formally empty shell has one too.", "Energies are from the Fermi level, and states are counted down to −17 eV. A shell may have gaps between its marks, so its centre is a mean and needn't be a level. Weight in a distant band can pull a mark far out, and the centre too.", "Densities of states are of both spins, and are converged to about 5%, except beside narrow peaks and in dips. Those at the Fermi level are averaged over about 0.1 eV, so beside a steep edge they take in its tail.", "The rest of the states lies in shells that aren't named, such as most elements' outer s, or in no orbital, as between the atoms. Most metals' empty p shells aren't projected on, so their neighbours' counts and shares take in part of that weight.", "These states are calculated without spin–orbit coupling, which would split Ta 5d."], "values": {"filled_shells": {"Ti 3d": {"electrons_per_atom": 2.7, "centre_eV": null, "lower_mark_eV": null, "upper_mark_eV": -1.6}, "Ta 5d": {"electrons_per_atom": 3.7, "centre_eV": null, "lower_mark_eV": null, "upper_mark_eV": -2.2}, "C 2p": {"electrons_per_atom": 3.4, "centre_eV": -3.57, "lower_mark_eV": -5.4, "upper_mark_eV": -1.7}}, "states_at_the_fermi_level_per_eV_per_atom": 0.18, "mean_states_per_eV_per_atom_in_ranges_from_the_fermi_level": {"−1.5 to 0 eV": 0.16, "−0.3 to 0 eV": 0.16, "0 to 0.3 eV": 0.21, "0 to 1.5 eV": 0.34}, "shares_at_the_fermi_level_percent": {"Ti 3d": 52, "C 2p": 36, "Ta 5d": 9, "the rest": 3}, "states_at_the_fermi_level_per_eV_per_atom_of_its_element": {"Ti 3d": 0.23, "Ta 5d": 0.19, "C 2p": 0.13}}, "structure": {"cell": {"a": 5.331, "b": 9.233, "c": 5.331, "beta": 109.47}, "sites": [["Ti", "2a", 0, 0, 0], ["Ti", "4g", 0, 0.3323, 0], ["Ti", "4h", 0, 0.1664, 0.5], ["Ta", "2d", 0, 0.5, 0.5], ["C", "4i", 0.2488, 0, 0.7506], ["C", "8j", 0.2489, 0.1673, 0.2487]], "relaxed_in": "r²SCAN", "starting_structure": "a calculated one from the Alexandria database"}, "ground_state": {"method": "r²SCAN", "program": "our DFT code", "energy_above_hull_meV_per_atom": 0, "magnetic_order": "none"}, "notes_on_the_results": {"notes": ["Part of Ti 3d lies far down, among the s bands, which pull its lower mark down to −8.7 eV, and can pull its centre too, which comes out at −3.52 eV, so neither is given as a value.", "Part of Ta 5d lies far down, among the s bands, which pull its lower mark down to −11.2 eV, and can pull its centre too, which comes out at −4.80 eV, so neither is given as a value.", "Within 1.5 eV of the Fermi level the density of states, per eV and atom and averaged over about 0.1 eV, is highest (0.50) at the upper end of that range. Within 1.5 eV of the Fermi level it is lowest (0.11) at −0.75 eV."]}, "run_times": {"this_property": ["Our DFT code, r²SCAN single point with density of states (12 atoms, 448 k-points, 2,925-point k-mesh for the density of states): 37 s on 16 vCPUs (AMD EPYC)."]}}